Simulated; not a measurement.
{"material": "amorphous MgSiO₃ on monolayer MoS₂", "family": "amorphous insulators on monolayer channels", "design": {"channel": "MoS2", "host": "Si", "guest": "Mg", "share": 0.5, "nitrogen": 0}, "what": "one cell of amorphous MgSiO₃", "formula": "Mg24O72Si24", "method": "Quenched from the melt with the learned potential PET-MAD, which also gave the vibrations, and relaxed with its cell in r²SCAN (our DFT code). The gap with vibrations is from one snapshot, so its difference from the gap at rest is noisy. A gap is at Γ. It passes over one filled level for every 20 anions, and up to as many empty ones that are spread over fewer than ten atoms. The optical permittivity is from r²SCAN in VASP.", "check_against_measurements": {"summary": "This method failed its check, against 20 barriers for holes by photoemission on MoS₂ and WS₂ of one or more layers. A change of insulator was 1.31 eV off (root mean square), where 0.5 was allowed and predicting no change gives 1.28. The values were 1.0 eV off, and the worst, one each of TiO₂ and ZnO, 2.5 eV. Three changes of channel on silica were 0.95 eV off, against 0.57. Six conduction edges by internal photoemission were from 0.4 eV too low to 1.4 eV too high. These figures are from before hydrogen was tethered to the anions in the melt. The channel's gap, which the barrier for electrons subtracts, is unchecked, as are the density, the permittivity and the bonds.", "properties": {}}, "caveats": ["By our own rule, a cell is partly crystallised if its cations' strongest Bragg peak is over half a perfect crystal's. Glassy ones have 0.15 to 0.4 of it, and some lie between.", "The hybrid's gaps of these glasses can miss those of real films by about 2 eV either way. Silica's is 9.9 eV against a measured 8.9 (Afanas'ev and Stesmans, 2000)."], "quench_ps": 14.1, "partly_crystallised": false, "density_g_cm3": 2.68, "optical_permittivity_zz": 2.46, "gap_ev": {"r2scan": 4.745, "hse06": 5.847, "dielectric_dependent_pbe0": 8.181, "dielectric_dependent_pbe0_with_vibrations": 7.936}, "cations": {"Mg": {"anions_around": 4.625, "median_bond_angstrom": 2.004}, "Si": {"anions_around": 4.0, "median_bond_angstrom": 1.628}}, "largest_force_left_ev_angstrom": 0.036, "structure_from_learned_potential": {"lattice_angstrom": [[11.413, 0.0, 0.0], [0.0, 11.413, 0.0], [0.0, 0.0, 11.413]], "sites_fractional": [["O", 0.6666, 0.705, 0.8612], ["O", 0.7689, 0.9261, 0.2006], ["O", 0.1639, 0.7729, 0.9506], ["O", 0.7525, 0.3223, 0.9954], ["Mg", 0.6744, 0.3217, 0.289], ["O", 0.337, 0.4184, 0.8334], ["Mg", 0.9196, 0.4963, 0.7116], ["O", 0.9594, 0.3389, 0.6657], ["Mg", 0.4556, 0.075, 0.9713], ["O", 0.3454, 0.2118, 0.9153], ["O", 0.4664, 0.667, 0.3129], ["O", 0.6518, 0.8361, 0.3819], ["Si", 0.4542, 0.4667, 0.7662], ["O", 0.288, 0.9551, 0.6274], ["Mg", 0.807, 0.0884, 0.2174], ["O", 0.5152, 0.2502, 0.3251], ["Mg", 0.5915, 0.6043, 0.9782], ["Mg", 0.4794, 0.8235, 0.4169], ["Mg", 0.5501, 0.0923, 0.3869], ["Mg", 0.1212, 0.244, 0.233], ["Si", 0.9332, 0.4363, 0.3344], ["O", 0.826, 0.4079, 0.2495], ["Si", 0.744, 0.1127, 0.5111], ["Si", 0.134, 0.6091, 0.2791], ["O", 0.0183, 0.8747, 0.8005], ["Mg", 0.8627, 0.9679, 0.7236], ["Si", 0.6953, 0.1991, 0.0274], ["O", 0.0702, 0.9802, 0.0077], ["Mg", 0.5252, 0.2981, 0.5223], ["O", 0.8196, 0.462, 0.8397], ["O", 0.7406, 0.2436, 0.7408], ["Si", 0.4197, 0.2549, 0.2185], ["O", 0.3802, 0.834, 0.1814], ["O", 0.8169, 0.8566, 0.9834], ["O", 0.4339, 0.5931, 0.7089], ["O", 0.6765, 0.3665, 0.4654], ["Si", 0.874, 0.226, 0.6933], ["Mg", 0.6799, 0.4008, 0.7599], ["O", 0.7274, 0.1116, 0.3713], ["O", 0.9578, 0.416, 0.0218], ["O", 0.6061, 0.4886, 0.2489], ["O", 0.8599, 0.796, 0.6513], ["Si", 0.121, 0.9002, 0.9014], ["Si", 0.7225, 0.9584, 0.9565], ["O", 0.1769, 0.9253, 0.4151], ["O", 0.3803, 0.2002, 0.5299], ["O", 0.2443, 0.5227, 0.3152], ["O", 0.774, 0.9921, 0.5745], ["O", 0.6828, 0.2009, 0.1662], ["O", 0.1404, 0.5414, 0.9585], ["O", 0.5831, 0.9413, 0.9844], ["Mg", 0.4695, 0.3263, 0.9643], ["Si", 0.988, 0.758, 0.711], ["O", 0.6106, 0.1443, 0.5582], ["O", 0.1254, 0.723, 0.359], ["O", 0.5814, 0.7716, 0.6469], ["O", 0.2987, 0.2999, 0.3007], ["O", 0.7588, 0.5518, 0.0335], ["O", 0.2361, 0.2571, 0.7065], ["Si", 0.7027, 0.8128, 0.2507], ["Si", 0.1059, 0.6654, 0.0214], ["Mg", 0.2176, 0.8119, 0.5463], ["Si", 0.3053, 0.4159, 0.3879], ["O", 0.7118, 0.9726, 0.8104], ["Si", 0.5387, 0.5488, 0.3549], ["O", 0.9767, 0.119, 0.1828], ["Mg", 0.7573, 0.5587, 0.2025], ["O", 0.2444, 0.389, 0.5123], ["O", 0.0954, 0.7345, 0.6284], ["O", 0.4392, 0.62, 0.0799], ["O", 0.7492, 0.5239, 0.6389], ["O", 0.3973, 0.8085, 0.7684], ["O", 0.02, 0.3276, 0.3588], ["O", 0.7765, 0.0836, 0.0044], ["Si", 0.0729, 0.0222, 0.1459], ["O", 0.8047, 0.7133, 0.2453], ["Mg", 0.6161, 0.1112, 0.742], ["Mg", 0.5722, 0.8543, 0.8232], ["Mg", 0.3415, 0.9904, 0.2282], ["Si", 0.3439, 0.9456, 0.7543], ["O", 0.8715, 0.4941, 0.4537], ["O", 0.9712, 0.6892, 0.0461], ["O", 0.4396, 0.4598, 0.4148], ["Mg", 0.7217, 0.6888, 0.7002], ["Si", 0.7345, 0.4887, 0.5012], ["O", 0.1787, 0.642, 0.1469], ["Mg", 0.0122, 0.257, 0.5127], ["O", 0.46, 0.0206, 0.7906], ["Mg", 0.309, 0.4981, 0.1213], ["O", 0.4251, 0.3631, 0.1247], ["O", 0.4183, 0.1296, 0.1519], ["O", 0.9434, 0.6488, 0.7906], ["Mg", 0.8002, 0.8517, 0.488], ["Si", 0.0684, 0.8589, 0.3551], ["O", 0.3785, 0.7451, 0.5381], ["Mg", 0.8989, 0.8204, 0.1358], ["O", 0.1651, 0.3782, 0.1194], ["O", 0.1931, 0.0774, 0.1939], ["Si", 0.826, 0.4381, 0.9758], ["O", 0.5483, 0.4651, 0.8776], ["O", 0.8522, 0.2003, 0.5451], ["Si", 0.0969, 0.4102, 0.0008], ["O", 0.4211, 0.9845, 0.3839], ["Si", 0.2609, 0.2928, 0.8393], ["O", 0.1342, 0.3223, 0.8963], ["O", 0.012, 0.5411, 0.2776], ["O", 0.0487, 0.8922, 0.2118], ["Mg", 0.2862, 0.0444, 0.4815], ["O", 0.5794, 0.1944, 0.9445], ["Si", 0.2571, 0.2541, 0.5679], ["Mg", 0.8323, 0.6916, 0.9309], ["O", 0.5177, 0.378, 0.6772], ["O", 0.2404, 0.9614, 0.8532], ["O", 0.1587, 0.1733, 0.5075], ["Si", 0.4634, 0.7247, 0.1736], ["O", 0.9447, 0.867, 0.4122], ["O", 0.639, 0.5876, 0.4512], ["O", 0.6034, 0.7563, 0.1589], ["O", 0.9379, 0.1158, 0.7455], ["Si", 0.4483, 0.7256, 0.6589]]}, "structure_after_r2scan": {"lattice_angstrom": [[10.902, 0.294, 0.158], [0.294, 11.634, -0.031], [0.158, -0.031, 11.782]], "sites_fractional": [["O", 0.6713, 0.7037, 0.8595], ["O", 0.7632, 0.9164, 0.2064], ["O", 0.1925, 0.7498, 0.9552], ["O", 0.7854, 0.3099, 0.9961], ["Mg", 0.6706, 0.3312, 0.2796], ["O", 0.3109, 0.4585, 0.7603], ["Mg", 0.9751, 0.4573, 0.764], ["O", 0.9564, 0.324, 0.6602], ["Mg", 0.4612, 0.0893, 0.9673], ["O", 0.3429, 0.2682, 0.887], ["O", 0.4461, 0.6639, 0.3159], ["O", 0.6416, 0.8289, 0.387], ["Si", 0.454, 0.4903, 0.7544], ["O", 0.2805, 0.9649, 0.6377], ["Mg", 0.7922, 0.0742, 0.2343], ["O", 0.5129, 0.2531, 0.3049], ["Mg", 0.5775, 0.612, 0.9649], ["Mg", 0.4588, 0.8417, 0.3935], ["Mg", 0.5137, 0.1252, 0.4163], ["Mg", 0.0975, 0.2201, 0.2157], ["Si", 0.9296, 0.4362, 0.3097], ["O", 0.8174, 0.4216, 0.2295], ["Si", 0.7369, 0.1079, 0.515], ["Si", 0.1275, 0.6106, 0.2809], ["O", 0.0281, 0.8518, 0.8248], ["Mg", 0.8731, 0.9567, 0.7247], ["Si", 0.7105, 0.2001, 0.0336], ["O", 0.0783, 0.9423, 0.0331], ["Mg", 0.5287, 0.324, 0.5346], ["O", 0.8088, 0.455, 0.8344], ["O", 0.7512, 0.2242, 0.7387], ["Si", 0.4138, 0.2628, 0.2056], ["O", 0.4032, 0.8483, 0.2149], ["O", 0.8142, 0.8492, 0.9911], ["O", 0.4665, 0.6132, 0.6942], ["O", 0.6828, 0.3685, 0.4572], ["Si", 0.8888, 0.2025, 0.6831], ["Mg", 0.7096, 0.3875, 0.7228], ["O", 0.711, 0.0951, 0.3834], ["O", 0.9582, 0.4562, 0.9997], ["O", 0.588, 0.4899, 0.2485], ["O", 0.8765, 0.7915, 0.6723], ["Si", 0.1345, 0.8769, 0.9176], ["Si", 0.7248, 0.9584, 0.9616], ["O", 0.1514, 0.9011, 0.4432], ["O", 0.385, 0.2325, 0.5119], ["O", 0.2473, 0.5217, 0.3029], ["O", 0.7498, 0.996, 0.5968], ["O", 0.7003, 0.2056, 0.1685], ["O", 0.1797, 0.5254, 0.0126], ["O", 0.5772, 0.9466, 0.9854], ["Mg", 0.4725, 0.3409, 0.9616], ["Si", 0.0037, 0.7418, 0.7315], ["O", 0.6044, 0.1647, 0.5652], ["O", 0.0948, 0.7047, 0.3757], ["O", 0.626, 0.7705, 0.6327], ["O", 0.288, 0.3029, 0.2894], ["O", 0.7378, 0.5474, 0.0271], ["O", 0.2262, 0.2682, 0.6874], ["Si", 0.7127, 0.8049, 0.2669], ["Si", 0.1246, 0.6605, 0.0375], ["Mg", 0.2249, 0.8115, 0.57], ["Si", 0.2945, 0.4113, 0.3791], ["O", 0.7204, 0.9692, 0.8201], ["Si", 0.5239, 0.548, 0.3585], ["O", 0.9652, 0.0956, 0.1884], ["Mg", 0.7363, 0.5725, 0.1925], ["O", 0.2098, 0.3909, 0.4921], ["O", 0.1231, 0.7185, 0.6558], ["O", 0.4391, 0.6424, 0.0842], ["O", 0.7542, 0.5192, 0.6229], ["O", 0.4279, 0.8257, 0.7523], ["O", 0.006, 0.3171, 0.3353], ["O", 0.7817, 0.076, 0.007], ["Si", 0.0707, 0.9961, 0.165], ["O", 0.8231, 0.7062, 0.2496], ["Mg", 0.6268, 0.0984, 0.7284], ["Mg", 0.5873, 0.8542, 0.8298], ["Mg", 0.3583, 0.0091, 0.2275], ["Si", 0.3478, 0.9545, 0.756], ["O", 0.8761, 0.4922, 0.4319], ["O", 0.9813, 0.6869, 0.0425], ["O", 0.4284, 0.4573, 0.4208], ["Mg", 0.7514, 0.6659, 0.7108], ["Si", 0.7377, 0.4904, 0.4905], ["O", 0.1823, 0.669, 0.1653], ["Mg", 0.9986, 0.2745, 0.4935], ["O", 0.4558, 0.0381, 0.7926], ["Mg", 0.3274, 0.5203, 0.127], ["O", 0.4198, 0.3716, 0.1184], ["O", 0.4078, 0.1426, 0.1355], ["O", 0.9521, 0.63, 0.7985], ["Mg", 0.758, 0.8429, 0.5213], ["Si", 0.0409, 0.842, 0.3792], ["O", 0.4006, 0.7672, 0.5355], ["Mg", 0.9024, 0.8153, 0.1349], ["O", 0.1338, 0.3137, 0.0864], ["O", 0.1898, 0.0567, 0.2063], ["Si", 0.8169, 0.4384, 0.969], ["O", 0.5053, 0.4866, 0.8836], ["O", 0.8599, 0.18, 0.54], ["Si", 0.0983, 0.4067, 0.9975], ["O", 0.3998, 0.0067, 0.3901], ["Si", 0.2571, 0.3359, 0.8011], ["O", 0.1199, 0.3766, 0.8594], ["O", 0.0203, 0.5281, 0.2527], ["O", 0.0388, 0.8789, 0.239], ["Mg", 0.2471, 0.0312, 0.4843], ["O", 0.5851, 0.2071, 0.9616], ["Si", 0.2471, 0.2631, 0.552], ["Mg", 0.8364, 0.6889, 0.9375], ["O", 0.5356, 0.3935, 0.6836], ["O", 0.248, 0.9469, 0.864], ["O", 0.152, 0.1771, 0.5003], ["Si", 0.4692, 0.7265, 0.188], ["O", 0.9082, 0.8595, 0.4323], ["O", 0.6298, 0.5845, 0.445], ["O", 0.6178, 0.7362, 0.1787], ["O", 0.9618, 0.0936, 0.7291], ["Si", 0.4832, 0.7407, 0.6439]]}, "run_times": ["r²SCAN and HSE06 on the channel in our DFT code, 2 runs (3 to 12 atoms): 8 to 30 s each on 16 vCPUs (AMD EPYC, Intel Xeon).", "melt, quench and vibrations of the glass with PET-MAD, 6 runs (120 atoms): 3,242 to 4,259 s each on 4 vCPUs (AMD EPYC).", "r²SCAN relaxation of the glass in our DFT code, 6 runs (120 atoms): 161 to 710 s each on 16 vCPUs (Intel Xeon).", "levels of the glass in our DFT code, once with HSE06 and twice with dielectric-dependent PBE0, 6 runs (120 atoms): 285 to 844 s each on 16 vCPUs (AMD EPYC, Intel Xeon).", "melt and quench of the film with PET-MAD, 16 runs (147 atoms): 1,619 to 2,814 s each on 4 vCPUs (AMD EPYC).", "relaxation of the sheet on the film with PET-MAD and D3, 16 runs (183 atoms): 581 to 711 s each on 4 vCPUs (AMD EPYC).", "r²SCAN+rVV10 relaxation of the stack in our DFT code, 16 runs (183 atoms): 52 to 337 s each on 16 vCPUs (AMD EPYC, Intel Xeon)."]}